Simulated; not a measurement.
{"material": "amorphous SiO₂/largely crystalline HfO₂ with an oxide layer of 75% Rb and 25% Ge", "family": "dipole layers between amorphous silica and largely crystalline hafnia", "design": {"dopant": "Rb", "codopant": "Ge", "share": 25}, "added_cations_1e14_per_cm2": {"Ge": 1.81, "Rb": 5.44}, "method": "Learned potentials made this structure. NEP89 quenched the two films, and PET-MAD relaxed them, and then, with every mass set to 25 u, melted the middle of the stack at 5000 K, held it at 3200 K for 4.5 ps, cooled it to 1400 K in 9 ps and then to 100 K, and relaxed it. r²SCAN at 500 eV (PAW, Γ point, dipole correction) then relaxed it for up to 12 steps, towards 0.12 eV/Å. Atoms tagged 0 stayed where the potentials put them, and those tagged 2 moved as one body. The undoped stacks' and crystalline oxides' values were calculated beforehand in the DFT code, with the same PAW files. A threshold shift is the vacuum step of a blank, which is the same stack with a layer of HfO₂, less this stack's.", "check_against_measurements": "This method missed its check: for six elements, differences between mean shifts were 0.32 V off, where 0.25 was allowed and predicting no change gives 0.44. That supports a large change's direction, and not its size. The other quantities are unchecked. No measured shift was compared for Ge. No measured shift was compared for Rb.", "limits": "There is no silicon channel, gate metal or fixed charge, and the layer was put at the interface by hand. The potentials have no explicit long-range electrostatics. PET-MAD's energies favour large dipoles more than r²SCAN's do, so it probably exaggerates differences between layers. The slab's free faces can set its gap. The melt's height is fixed by an assumed volume for each oxide, which the added thickness mostly repeats.", "note": "This is one small glass. Its step scatters from glass to glass by 0.6 to 1.2 V, depending on the layer, so only the mean of many is a prediction. A state's shares are as the DFT code divides it among the atoms, and another division would give other shares.", "zero_of_the_shifts": "The blank only adds HfO₂ to HfO₂, which should shift nothing, yet its vacuum step lies 0.26 ± 0.05 V from that of the stack with no layer, for an unknown cause. So the zero of these shifts is unsure by about that much, and those from the blank were mostly more negative than the measured ones.", "threshold_shift_of_all_cells_V": {"mean": -1.638, "standard_error": 0.102, "cells": 123, "mean_from_the_stack_with_no_layer": -1.373}, "r2SCAN": {"vacuum_step_hafnia_less_silica_eV": 0.866, "slab_gap_eV": 3.095, "highest_filled_state_shares": {"O": 0.95, "Si": 0.0, "Hf": 0.05, "Rb": 0.0, "Ge": 0.0}, "lowest_empty_state_shares": {"O": 0.68, "Si": 0.24, "Hf": 0.0, "Rb": 0.04, "Ge": 0.04}, "threshold_shift_V": -2.562, "largest_force_left_eV_per_angstrom": 0.093, "dopants": {"Ge": {"effective_coordination_number": 3.88, "oxygen_bond_angstrom": 1.758, "share_of_its_oxygens_on_Si": 0.38, "share_of_its_oxygens_on_Hf": 0.5}, "Rb": {"effective_coordination_number": 5.24, "oxygen_bond_angstrom": 2.879, "share_of_its_oxygens_on_Si": 0.41, "share_of_its_oxygens_on_Hf": 0.64}}, "Si_O_Si_bridges": 44, "oxygens_on_one_Si": 8, "O_O_bonds": 0}, "structure_from_the_learned_potentials": {"cell_angstrom": [10.5, 10.5, 29.0], "elements": "O O O O O Si Si O O O O O O O Si O O Si O O O Si Si Si Si O O Si O O O Si O Si O O O O O O O Si O O O Si O Si O O Si Si O O Si O Si O O Si Si O O O Si O Si O O Si O Si O O O O Hf Hf O Hf Hf O O O O O O O O Hf O O Hf Hf O Hf O Hf Hf O O O Hf O Hf Hf O Hf O Hf O O O O Hf O Hf Hf O Hf O Hf O Hf O O O O O O O O O O O O O O O Hf Hf Hf O O Rb O Rb O O Rb Rb Rb Ge O Ge O Rb O O", "tags": "000100001100000111100001011101001111100100100110101111101101001110011110211212212211111222212122211111211222112122121222111211122212112221212112111111111111111", "positions_angstrom": [[8.595, 2.858, 5.036], [7.49, 2.323, 7.346], [4.572, 2.184, 7.63], [5.033, 6.527, 11.542], [8.938, 7.068, 8.287], [7.246, 3.088, 5.937], [4.482, 1.883, 6.041], [7.182, 4.684, 6.219], [7.956, 3.428, 11.821], [1.243, 0.526, 14.216], [0.291, 10.341, 7.7], [3.583, 8.041, 5.584], [9.866, 8.601, 5.994], [5.073, 6.066, 6.148], [10.054, 2.414, 5.638], [0.026, 4.76, 11.917], [2.405, 5.989, 11.853], [5.155, 2.286, 9.154], [3.786, 2.502, 10.022], [5.875, 2.416, 5.357], [7.478, 7.368, 6.185], [3.532, 6.531, 6.188], [8.811, 2.454, 8.268], [4.092, 8.334, 16.904], [6.568, 6.095, 6.722], [8.806, 3.682, 9.27], [1.808, 8.449, 9.853], [3.652, 2.499, 11.635], [2.935, 6.519, 7.708], [3.574, 5.099, 9.696], [10.207, 0.818, 5.3], [3.209, 9.513, 6.171], [4.133, 4.019, 12.085], [0.605, 8.865, 10.853], [0.967, 10.102, 11.816], [3.499, 10.308, 10.28], [8.999, 1.139, 9.185], [2.65, 5.409, 5.374], [6.499, 6.269, 8.343], [5.79, 0.869, 9.734], [4.184, 0.282, 5.796], [2.167, 3.931, 5.915], [1.062, 5.63, 9.595], [8.343, 9.506, 7.813], [10.048, 2.59, 7.248], [7.701, 6.728, 9.315], [4.719, 1.323, 12.126], [9.527, 10.202, 8.71], [6.227, 3.441, 9.678], [0.786, 3.398, 5.212], [3.81, 5.425, 11.264], [1.038, 1.008, 12.746], [9.817, 9.289, 9.991], [4.445, 8.018, 9.542], [0.888, 5.917, 11.21], [2.064, 4.099, 7.549], [3.202, 9.034, 9.324], [3.613, 7.565, 15.625], [1.741, 9.798, 5.576], [7.634, 3.988, 10.336], [8.673, 8.107, 7.018], [3.147, 9.31, 7.774], [0.263, 7.411, 11.556], [5.175, 9.54, 16.676], [5.522, 7.889, 10.721], [3.262, 2.797, 5.51], [2.335, 5.307, 8.62], [7.822, 5.594, 10.452], [5.483, 9.295, 11.595], [4.927, 0.196, 10.947], [7.052, 7.926, 10.205], [0.245, 10.005, 6.11], [3.99, 2.727, 23.898], [4.998, 2.722, 20.352], [0.328, 2.854, 16.491], [1.548, 2.726, 23.958], [8.879, 0.887, 19.839], [2.697, 4.476, 23.533], [9.197, 7.975, 21.944], [1.155, 9.755, 18.78], [0.109, 6.225, 22.434], [9.238, 9.731, 23.894], [5.198, 6.271, 20.295], [2.725, 6.196, 19.63], [8.441, 8.541, 15.154], [5.085, 9.778, 20.048], [2.619, 3.138, 19.319], [9.237, 2.73, 23.896], [6.796, 2.728, 23.951], [2.696, 0.976, 23.532], [6.477, 0.978, 22.133], [7.518, 2.881, 16.414], [7.943, 4.477, 23.525], [3.918, 4.554, 19.858], [1.548, 9.724, 23.957], [0.111, 2.727, 22.428], [9.2, 0.984, 21.94], [0.869, 2.555, 18.431], [3.783, 1.086, 19.731], [7.813, 9.615, 19.96], [10.322, 4.352, 18.307], [10.27, 0.805, 18.361], [2.696, 7.974, 23.534], [7.827, 6.31, 19.9], [9.208, 4.066, 16.452], [5.359, 6.228, 22.424], [6.473, 4.478, 22.134], [7.944, 7.977, 23.526], [7.836, 4.599, 18.129], [6.639, 2.742, 18.224], [3.949, 0.978, 21.946], [10.445, 8.25, 18.25], [6.797, 6.228, 23.95], [3.99, 9.73, 23.904], [9.124, 7.948, 19.75], [3.948, 7.982, 21.947], [3.665, 7.91, 19.849], [7.946, 0.978, 23.524], [1.225, 0.977, 22.142], [0.112, 9.725, 22.427], [10.281, 6.249, 20.354], [9.083, 4.606, 19.846], [2.296, 0.934, 18.28], [5.359, 2.727, 22.425], [5.229, 4.435, 18.27], [6.702, 6.34, 16.32], [10.38, 2.658, 20.274], [1.223, 4.478, 22.147], [1.55, 6.225, 23.964], [3.992, 6.228, 23.9], [10.335, 9.733, 20.367], [6.798, 9.728, 23.952], [2.788, 8.675, 17.883], [2.557, 9.66, 20.222], [9.194, 4.484, 21.941], [3.946, 4.482, 21.944], [9.238, 6.227, 23.905], [7.857, 2.72, 19.84], [1.225, 7.972, 22.145], [6.343, 9.836, 18.425], [5.358, 9.729, 22.428], [6.446, 6.133, 18.426], [7.602, 0.83, 18.131], [6.475, 7.979, 22.135], [1.545, 6.162, 17.2], [4.94, 7.605, 18.183], [5.863, 8.306, 14.21], [2.221, 2.06, 12.184], [7.699, 8.028, 17.963], [3.386, 1.166, 15.752], [6.263, 4.363, 14.324], [9.191, 0.641, 15.622], [9.53, 3.509, 12.703], [10.18, 1.902, 12.446], [8.195, 7.316, 16.297], [9.458, 6.078, 16.211], [0.776, 8.186, 14.464], [9.152, 3.901, 14.319], [5.132, 1.218, 18.246]]}, "structure_after_r2SCAN": {"cell_angstrom": [10.5, 10.5, 29.0], "elements": "O O O O O Si Si O O O O O O O Si O O Si O O O Si Si Si Si O O Si O O O Si O Si O O O O O O O Si O O O Si O Si O O Si Si O O Si O Si O O Si Si O O O Si O Si O O Si O Si O O O O Hf Hf O Hf Hf O O O O O O O O Hf O O Hf Hf O Hf O Hf Hf O O O Hf O Hf Hf O Hf O Hf O O O O Hf O Hf Hf O Hf O Hf O Hf O O O O O O O O O O O O O O O Hf Hf Hf O O Rb O Rb O O Rb Rb Rb Ge O Ge O Rb O O", "tags": "000100001100000111100001011101001111100100100110101111101101001110011110211212212211111222212122211111211222112122121222111211122212112221212112111111111111111", "positions_angstrom": [[8.595, 2.858, 5.036], [7.49, 2.323, 7.346], [4.572, 2.184, 7.63], [5.012, 6.514, 11.519], [8.938, 7.068, 8.287], [7.246, 3.088, 5.937], [4.482, 1.883, 6.041], [7.182, 4.684, 6.219], [8.006, 3.349, 11.776], [1.505, 0.512, 14.175], [0.291, 10.341, 7.7], [3.583, 8.041, 5.584], [9.866, 8.601, 5.994], [5.073, 6.066, 6.148], [10.054, 2.414, 5.638], [0.038, 4.679, 11.793], [2.38, 5.992, 11.828], [5.162, 2.28, 9.157], [3.788, 2.507, 9.994], [5.875, 2.416, 5.357], [7.478, 7.368, 6.185], [3.532, 6.531, 6.188], [8.811, 2.454, 8.268], [4.481, 8.372, 16.76], [6.568, 6.095, 6.722], [8.803, 3.706, 9.23], [1.784, 8.455, 9.846], [3.629, 2.501, 11.606], [2.935, 6.519, 7.708], [3.563, 5.09, 9.692], [10.207, 0.818, 5.3], [3.209, 9.513, 6.171], [4.099, 4.014, 12.075], [0.58, 8.843, 10.867], [0.943, 10.073, 11.827], [3.472, 10.318, 10.265], [8.996, 1.14, 9.181], [2.65, 5.409, 5.374], [6.499, 6.269, 8.343], [5.775, 0.853, 9.725], [4.184, 0.282, 5.796], [2.167, 3.931, 5.915], [1.052, 5.647, 9.554], [8.343, 9.506, 7.813], [10.048, 2.59, 7.248], [7.697, 6.72, 9.328], [4.687, 1.325, 12.105], [9.527, 10.202, 8.71], [6.241, 3.426, 9.671], [0.786, 3.398, 5.212], [3.788, 5.419, 11.266], [1.1, 0.982, 12.748], [9.808, 9.288, 9.983], [4.424, 8.021, 9.536], [0.868, 5.898, 11.178], [2.064, 4.099, 7.549], [3.179, 9.034, 9.33], [4.021, 7.586, 15.475], [1.741, 9.798, 5.576], [7.653, 3.969, 10.337], [8.673, 8.107, 7.018], [3.147, 9.31, 7.774], [0.221, 7.376, 11.516], [5.583, 9.562, 16.519], [5.493, 7.883, 10.722], [3.262, 2.797, 5.51], [2.335, 5.307, 8.62], [7.821, 5.579, 10.455], [5.448, 9.292, 11.581], [4.9, 0.191, 10.943], [7.027, 7.913, 10.205], [0.245, 10.005, 6.11], [4.382, 2.779, 23.76], [5.378, 2.773, 20.176], [0.569, 2.91, 16.321], [1.941, 2.778, 23.821], [9.268, 0.945, 19.717], [3.09, 4.528, 23.395], [9.59, 8.027, 21.806], [1.526, 9.817, 18.628], [0.501, 6.277, 22.296], [9.631, 9.783, 23.757], [5.585, 6.32, 20.147], [3.104, 6.279, 19.519], [8.825, 8.569, 15.02], [5.464, 9.824, 19.918], [2.968, 3.267, 19.089], [9.63, 2.782, 23.759], [7.189, 2.78, 23.814], [3.089, 1.028, 23.394], [6.87, 1.03, 21.996], [7.769, 2.94, 16.352], [8.336, 4.529, 23.388], [4.267, 4.616, 19.725], [1.94, 9.776, 23.819], [0.503, 2.779, 22.29], [9.593, 1.036, 21.803], [1.211, 2.615, 18.268], [4.154, 1.112, 19.599], [8.194, 9.665, 19.831], [10.654, 4.401, 18.176], [10.63, 0.851, 18.203], [3.089, 8.026, 23.396], [8.208, 6.39, 19.781], [9.468, 4.127, 16.373], [5.751, 6.28, 22.286], [6.866, 4.53, 21.997], [8.337, 8.029, 23.388], [8.164, 4.643, 18.057], [6.948, 2.787, 18.198], [4.342, 1.03, 21.809], [10.818, 8.32, 18.08], [7.19, 6.28, 23.812], [4.383, 9.782, 23.766], [9.521, 8.004, 19.619], [4.341, 8.034, 21.809], [4.046, 7.978, 19.729], [8.339, 1.03, 23.386], [1.618, 1.029, 22.005], [0.505, 9.777, 22.29], [10.671, 6.308, 20.2], [9.453, 4.676, 19.733], [2.659, 1.006, 18.156], [5.752, 2.779, 22.287], [5.567, 4.507, 18.123], [7.072, 6.4, 16.199], [10.78, 2.686, 20.122], [1.616, 4.53, 22.009], [1.942, 6.277, 23.827], [4.385, 6.28, 23.763], [10.726, 9.783, 20.22], [7.19, 9.78, 23.814], [3.168, 8.761, 17.697], [2.934, 9.719, 20.071], [9.587, 4.536, 21.804], [4.338, 4.534, 21.806], [9.631, 6.279, 23.768], [8.24, 2.773, 19.754], [1.618, 8.024, 22.008], [6.732, 9.883, 18.312], [5.751, 9.781, 22.291], [6.806, 6.192, 18.328], [7.956, 0.901, 18.046], [6.867, 8.031, 21.997], [1.909, 6.18, 17.143], [5.296, 7.646, 18.043], [6.296, 8.358, 14.1], [2.173, 2.06, 12.057], [8.076, 8.087, 17.837], [3.759, 1.141, 15.664], [6.266, 4.427, 14.543], [9.429, 0.682, 15.572], [9.568, 3.477, 12.687], [10.196, 1.84, 12.563], [8.569, 7.369, 16.191], [9.82, 6.128, 16.118], [1.156, 8.237, 14.571], [9.208, 4.024, 14.241], [5.48, 1.23, 18.108]]}, "run_times": ["melt and quench of 2 cells with the learned potential PET-MAD, 64 runs (159 atoms): 2,054 to 6,371 s each on 4 vCPUs (AMD EPYC, Intel Xeon).", "r²SCAN relaxation, 125 runs (159 atoms): 105 to 773 s each on 16 vCPUs (AMD EPYC, Intel Xeon).", "HSE06 single point, 4 runs (159 atoms): 440 to 1,208 s each on 16 vCPUs (AMD EPYC, Intel Xeon)."]}